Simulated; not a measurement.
{"formula": "CaCr2Se4", "space_group": "P2/m", "property": "band gap", "method": {"name": "HSE06, without phonons or spin–orbit coupling", "program": "dft", "known_error": "In our tests on 44 magnetic insulators of 3d metals, HSE06 missed the measured gap, mostly an edge of absorption, by 0.7 eV on average, and was usually too wide."}, "notes": ["The least direct gap is taken within one spin.", "HSE06's band edges were sought on its k-mesh, at points where the ground state's bands lie at or near their edges, and where its own levels pointed to a narrower gap. So a place that symmetry doesn't fix is usually taken from those bands, and is only rough.", "HSE06 can open a false gap in a magnetic chalcogenide, pnictide or intermetallic compound of V, Cr, Fe, Co or Ni that is really a metal, or make a real gap far too wide: in one of our tests three times the measured one.", "Coordinates of k are in the reciprocal axes of the conventional cell.", "The remaining notes are on the crystal's structure and ground state.", "r²SCAN can choose the wrong magnetic order, or give one to a crystal that really has none."], "caution": "The crystal's structure or ground state is in some doubt; see the notes after the results.", "structure": {"cell": {"a": 6.394, "b": 3.782, "c": 6.95, "beta": 107.52}, "sites": [["Ca", "1a", 0, 0, 0], ["Cr", "1f", 0, 0.5, 0.5], ["Cr", "1g", 0.5, 0, 0.5], ["Se", "2m", 0.2363, 0, 0.7071], ["Se", "2n", 0.2689, 0.5, 0.2911]], "relaxed_in": "r²SCAN", "starting_structure": "a calculated one, made by putting other elements into a structure from the Materials Project or the Crystallography Open Database and relaxing it with the learned potential PET-OMat"}, "values": {"band_gap_eV": 1.01, "gap_type": "indirect", "valence_top_at": "Γ", "conduction_bottom_at": "near k = (0.26, 0.25, 0.25)", "least_direct_gap_eV": 1.67, "least_direct_gap_at": "near k = (0.2, 0.2, 0.2)"}, "ground_state": {"method": "r²SCAN", "program": "dft", "energy_above_hull_meV_per_atom": 32, "band_gap_eV": 0.66, "magnetic_order": "ferromagnetic", "kind_of_order_is_decided_in_this_method": false}, "notes_on_the_results": {"notes": ["Both edges belong to the majority spin.", "The remaining notes are on the crystal's structure and ground state.", "The magnetic order is undecided, since the lowest states are too close to rank with confidence.", "The gap depends on the order: in r²SCAN and on the same k-points, another state, with opposed spins and no net moment, has a gap that is 0.22 eV wider."]}, "run_times": {"this_property": ["HSE06 single point with band energies, 2 runs (7 atoms, 50 k-points, bands at 8 k-points, spin-polarised): 25 to 33 s each on 16 vCPUs (AMD EPYC).", "PBEsol+U single point, 4 runs (7 atoms, 16 k-points, spin-polarised): 7 to 9 s each on 4 vCPUs (AMD EPYC), summing to 34 s.", "PBEsol+U search for the lowest filling of the orbitals (7 atoms, 16 k-points, spin-polarised, light settings): 25 s on 4 vCPUs (AMD EPYC).", "PBEsol+U single point, 2 runs (7 atoms, 16 k-points, spin-polarised): 8 to 10 s each on 4 vCPUs (AMD EPYC).", "Together these used 21 vCPU-minutes."]}}